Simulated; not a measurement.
{"formula": "Na5CrBr8", "space_group": "Cmmm", "property": "orbital make-up of the electronic states", "method": {"name": "r²SCAN+U+rVV10 (U = 1 eV on Cr), with Löwdin's projections of the states", "program": "our DFT code", "known_error": "In our tests on eleven compounds of Cr to Ni, VASP's U, which acts on other orbitals than our DFT code's, gave the d states 1 to 9 points more of the valence edge, in one made the lowest empty state another band's, and moved the d states' centre up by up to 0.4 eV and the anion's p down by up to 0.6 in the five where those were compared, while another choice of orbitals often changes a share by 10 to 60% of itself."}, "notes": ["Our DFT code projects the states on free atoms' orbitals, made orthogonal by Löwdin's method, and our own script averages over energy, so counts and shares are approximate.", "A shell's centre is the mean energy of the middle 80% of its filled states, over all its element's atoms, and its marks are the means around their 10% and 90% points. Its count includes its share of the bonds, so a formally empty shell has one too.", "Energies are from the valence-band top, and states are counted down to −17 eV. A shell may have gaps between its marks, so its centre is a mean and needn't be a level. Weight in a distant band can pull a mark far out, and the centre too.", "The U lowers the filled states of the shell that it acts on and raises the empty ones, so these figures depend on its size.", "The shares of the highest filled and the lowest empty state are means over any states that are degenerate with them. Those within 0.3 eV can differ, since a flatter band nearby can outweigh that state.", "The rest of the states lies in shells that aren't named, such as most elements' outer s, or in no orbital, as between the atoms. Most metals' empty p shells aren't projected on, so their neighbours' counts and shares take in part of that weight.", "These states are calculated without spin–orbit coupling, which would split Br 4p.", "The remaining notes are on the crystal's structure and ground state.", "In our tests on five chlorides and bromides, the gap in r²SCAN with a U was up to 1.5 eV too narrow.", "r²SCAN+U+rVV10 can choose the wrong magnetic order, or give one to a crystal that really has none."], "caution": "The crystal's structure or ground state is in some doubt; see the notes after the results.", "structure": {"cell": {"a": 8.196, "b": 11.502, "c": 8.264}, "sites": [["Na", "2a", 0, 0, 0], ["Na", "8m", 0.25, 0.25, 0.2424], ["Cr", "2d", 0, 0, 0.5], ["Br", "4i", 0, 0.2552, 0], ["Br", "4j", 0, 0.2218, 0.5], ["Br", "8o", 0.2216, 0, 0.2854]], "relaxed_in": "r²SCAN+U+rVV10 (U = 1 eV on Cr)", "starting_structure": "a calculated one, made by putting other elements into a structure from the Materials Project or the Crystallography Open Database and relaxing it with the learned potential PET-OMat"}, "values": {"filled_shells": {"Cr 3d": {"electrons_per_atom": 4.5, "centre_eV": -1.88, "lower_mark_eV": -3.3, "upper_mark_eV": -0.5}, "Br 4p": {"electrons_per_atom": 5.6, "centre_eV": -1.16, "lower_mark_eV": -2.6, "upper_mark_eV": -0.2}}, "shares_within_0.3_eV_of_the_valence_band_top_percent": {"Br 4p": 96, "Cr 3d": 3, "the rest": 1}, "shares_within_0.3_eV_of_the_conduction_band_bottom_percent": {"Cr 3d": 56, "Br 4p": 39, "the rest": 4}, "shares_of_the_highest_filled_state_percent": {"Br 4p": 99}, "shares_of_the_lowest_empty_state_percent": {"Cr 3d": 58, "Br 4p": 37, "the rest": 4}, "other_spins_edge_below_the_valence_band_top_eV": 0.01, "other_spins_edge_above_the_conduction_band_bottom_eV": 1.6, "top_and_bottom_have_opposite_spins": true}, "ground_state": {"method": "r²SCAN+U+rVV10", "program": "our DFT code", "energy_above_hull_meV_per_atom": 21, "magnetic_order": "ferromagnetic", "kind_of_order_is_decided_in_this_method": false}, "notes_on_the_results": {"notes": ["The remaining notes are on the crystal's structure and ground state.", "The magnetic order is undecided, since the lowest states are too close to rank with confidence. The spins lie 7.1 Å or more apart and hardly couple, so they would be paramagnetic at all but the lowest temperatures."]}, "run_times": {"this_property": ["Our DFT code, r²SCAN+U+rVV10 single point with density of states (14 atoms, 48 k-points, 567-point k-mesh for the density of states, spin-polarised): 69 s on 16 vCPUs (Intel Xeon)."]}}